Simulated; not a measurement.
{"formula": "Mg2GaPN4", "space_group": "Pmn2_1", "property": "Bader charges", "method": {"name": "r²SCAN, with Bader's analysis of the density", "program": "our DFT code", "known_error": "In our tests on over 100 crystals, our DFT code's and VASP's mean charges of an element differed by 0.01 e in the median, and by about 0.3 e at most, in perchlorates, where our DFT code's match a calculation with all the electrons."}, "notes": ["A Bader charge is not an oxidation state: in a salt it's usually smaller, and in an alloy it also counts how the atoms share the space.", "Our own script averages the atoms' charges, and gives any maximum of the density on a bond between two like atoms of a non-metal or metalloid to those atoms.", "The remaining notes are on the crystal's structure and ground state.", "The gap in r²SCAN is typically 20 to 30% too narrow, by our tests."], "values": {"mean_charges_e": {"Mg": 1.7, "Ga": 1.65, "P": 3.53, "N": -2.14}, "mean_basin_volumes_Å3": {"Mg": 5.1, "Ga": 9.6, "P": 3.6, "N": 16.1}}, "structure": {"cell": {"a": 6.143, "b": 5.634, "c": 5.075}, "sites": [["Mg", "4b", 0.248, 0.1709, 0], ["Ga", "2a", 0, 0.3542, 0.4932], ["P", "2a", 0, 0.6643, 0.9903], ["N", "2a", 0, 0.3924, 0.1111], ["N", "2a", 0, 0.6552, 0.667], ["N", "4b", 0.2225, 0.8126, 0.089]], "relaxed_in": "r²SCAN", "starting_structure": "a calculated one from the Alexandria database"}, "ground_state": {"method": "r²SCAN", "program": "our DFT code", "energy_above_hull_meV_per_atom": 35, "magnetic_order": "none"}, "run_times": {"this_property": ["Our DFT code, r²SCAN single point with Bader charges (16 atoms, 240 k-points): 28 s on 4 vCPUs (AMD EPYC)."]}}